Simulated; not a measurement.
{"formula": "YAgTe2", "space_group": "P-42_1m", "property": "electronic permittivity and Born charges", "method": {"name": "HSE06 perturbation theory, with the ions held, on the structure from r²SCAN+rVV10", "program": "dft", "known_error": "In our tests of HSE06 on 19 crystals without moments, the electronic permittivity was typically 2% from the measured one, and at worst 35% too low."}, "notes": ["The indices and the reflectance, at normal incidence, hold well below the gap and above the vibrations, and the polarisability is by Clausius and Mossotti's relation. A single permittivity is a mean over directions, and the single index and the reflectance follow from the mean electronic permittivity. The principal indices are listed lowest first, and the birefringence is their spread.", "Tensors have x along a and y in the plane of a and b, and a Born tensor is that of the atom at its site's listed position, with a row for each direction of the field.", "The structure's stability wasn't tested in HSE06.", "The values leave out spin–orbit coupling.", "The remaining notes are on the crystal's structure and ground state.", "r²SCAN+rVV10 puts Cu's and Ag's filled d levels too high, so such a compound's gap is typically 0.6 to 1.1 eV too narrow, and can close."], "caution": "Some of these results are doubtful; see the notes after them.", "values": {"electronic_permittivity": 9.06, "refractive_index": 3.01, "principal_refractive_indices": [2.918, 3.055, 3.055], "birefringence": 0.137, "reflectance_below_the_gap": 0.251, "electronic_polarisability_Å3_per_formula_unit": 20.4, "electronic_permittivity_tensor": [[9.33, 0, 0], [0, 9.33, 0], [0, 0, 8.52]], "born_charges_e": [{"site": "Ag", "mean": 0.99, "tensor": [[1.12, 0.08, 0], [-0.08, 1.12, 0], [0, 0, 0.72]]}, {"site": "Y", "mean": 4.21, "tensor": [[4.13, -0.32, 0], [-0.32, 4.13, 0], [0, 0, 4.35]]}, {"site": "Te", "mean": -2.6, "tensor": [[-2.63, -0.9, -0.09], [-0.9, -2.63, -0.09], [0, 0, -2.54]]}]}, "structure": {"cell": {"a": 7.114, "c": 4.633}, "sites": [["Ag", "2a", 0, 0, 0], ["Y", "2c", 0, 0.5, 0.2001], ["Te", "4e", 0.2026, 0.7026, 0.7129]], "relaxed_in": "r²SCAN+rVV10", "starting_structure": "a calculated one from the Materials Project"}, "ground_state": {"method": "r²SCAN+rVV10", "program": "dft", "energy_above_hull_meV_per_atom": 2, "magnetic_order": "none"}, "notes_on_the_results": {"notes": ["Where the gap without exact exchange is narrow or closed, as it is here, HSE06's electronic permittivity can be far off.", "The remaining notes are on the crystal's structure and ground state.", "Only estimates put some other structures of this formula higher, so one may still be lower. They rest on stored DFT results in the DFT code's r²SCAN, shifted by a fit to the scale of the DFT code's r²SCAN+rVV10. Only the shift depends on structures that a learned potential relaxed."]}, "run_times": {"this_property": ["HSE06 single point (8 atoms, 45 k-points): 20 s on 16 vCPUs (AMD EPYC).", "HSE06 DFPT permittivity and Born charges with their ground state (8 atoms, 45 k-points, 640-point k-mesh for the field's response in a reduced basis, 12-point k-mesh for the exact exchange in that response): 18 min on 32 vCPUs (AMD EPYC).", "Together these used 9.7 vCPU-hours."]}}